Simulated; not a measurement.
{"formula": "TbRhO3", "space_group": "Pnma", "property": "surface energy and band edges", "of": {"face": "(0 1 0)", "termination": "half a plane of Rh, with O at 0.45 Å beneath it as cut"}, "method": {"name": "r²SCAN on a slab, with HSE06 for the band edges that are marked so", "program": "our DFT code", "known_error": "In our tests on ten faces, ionisation energies were on average 0.4 eV off in HSE06 and 0.8 in r²SCAN, and up to 1.1 and 1.7 too low (MgO), and seven faces' affinities 0.3 and 0.4 eV off on average, and up to 0.9 and 1.2; the surface energy is untested."}, "notes": ["The band edges are the crystal's own, and leave out the face's states in the gap.", "The cut leaves half of one plane on each side, and a face that ends in a whole plane can have very different values.", "The cut breaks 19.9 Rh–O (2.04 to 2.07 Å) and 13.3 Tb–O (2.66 Å) bonds per nm², for the two new faces together.", "The band edges leave out the 4f levels of Tb, which may really lie in the gap and set the ionisation energy or the affinity.", "The slab is bare and stoichiometric. A learned potential (PET-OMat) chose its cut and starting positions, from which r²SCAN relaxed it, with its middle held. A reconstruction may have been missed.", "The remaining notes are on the crystal's structure and ground state.", "Tb is calculated as trivalent, with its 4f electrons held in the core, so their moment and levels are left out. Its PAW file is pslibrary's, regenerated with an added f projector that was set by agreement with VASP.", "Tb's filled 4f level can really lie above the anions' bands, and narrow the gap greatly.", "In our tests on compounds of Rh, Ir, Pd, Pt or Au with oxygen or a halogen, the gap in r²SCAN was typically 30 to 50% narrower than HSE06's, which may itself be too wide."], "caution": "Some of these results are doubtful; see the notes after them.", "values": {"surface_energy_J_per_m2": 2.35, "ionisation_energy_eV": 6.0, "electron_affinity_eV": 4.85, "ionisation_energy_hse06_eV": 6.9, "electron_affinity_hse06_eV": 4.33, "gap_at_face_eV": 0.73, "filled_surface_states_above_valence_top_eV": 0.11, "empty_surface_states_below_conduction_bottom_eV": 0.32, "tensile_surface_stress_averaged_over_directions_N_per_m": 0.5, "outer_atoms_move_out_from_slab_middle_A": {"Rh": -0.24}}, "structure": {"cell": {"a": 5.774, "b": 7.596, "c": 5.228}, "sites": [["Tb", "4c", 0.0844, 0.25, 0.4696], ["Rh", "4a", 0, 0, 0], ["O", "4c", 0.4519, 0.25, 0.6298], ["O", "8d", 0.191, 0.5599, 0.6772]], "relaxed_in": "r²SCAN", "starting_structure": "a measured one from the Crystallography Open Database", "slab": {"atoms": 60, "thickness_A": 22.8, "surface_cell": {"a": 5.23, "b": 5.77, "gamma": 90.0}}}, "ground_state": {"method": "r²SCAN", "program": "our DFT code", "energy_above_hull_meV_per_atom": 0, "magnetic_order_without_4f_moments": "none"}, "notes_on_the_results": {"notes": ["Another cut of this face, which the learned potential puts about as low or lower, wasn't calculated to the end or failed a check."]}, "run_times": {"this_property": ["The learned potential PET-OMat, first guess at the structure, which DFT may not use (20 atoms): 12 s on 4 vCPUs (Intel Xeon).", "The learned potential PET-OMat, screening and relaxations of candidate slabs, 4 runs (at most 128 atoms): from 1.8 min (1 face) to 9.3 min (14 faces) on 16 vCPUs (AMD EPYC), summing to 16 min.", "Our DFT code, r²SCAN relaxation in a fixed cell, 6 runs (cell with vacuum): from 24 s (40 atoms, 9 k-points, 5 steps) to 46 s (60 atoms, 20 k-points, 6 steps) on 16 vCPUs (AMD EPYC), summing to 3.3 min.", "Our DFT code, r²SCAN single point, 9 runs: from 19 s (40 atoms, 20 k-points, cell with vacuum) to 15 min (60 atoms, 110 k-points, cell with vacuum) on 16 vCPUs, summing to 20 min.", "Our DFT code, r²SCAN single point, 7 runs: from 13 s (20 atoms, 4×4×4 k-mesh) to 42 s (40 atoms, 12 k-points, cell with vacuum) on 4 vCPUs, summing to 3.5 min.", "Our DFT code, r²SCAN single point with band energies, 3 runs (60 atoms, cell with vacuum): from 56 s (20 k-points, bands at 22 k-points) to 2.7 min (30 k-points, bands at 28 k-points) on 16 vCPUs, summing to 4.7 min.", "Our DFT code, r²SCAN single point with band energies, 2 runs (20 atoms, bands at 1 k-point): 9 s (36 k-points) and 12 s (90 k-points) on 4 vCPUs (AMD EPYC).", "Our DFT code, HSE06 single point with band energies (20 atoms, 90 k-points, bands at 3 k-points): 4.3 min on 16 vCPUs (AMD EPYC).", "Our DFT code, HSE06 single point, 3 runs (40 atoms, cell with vacuum): from 8.8 min (9 k-points) to 15 min (12 k-points) on 16 vCPUs (AMD EPYC), summing to 36 min.", "Together these used 23 vCPU-hours.", "These runs were for 4 cuts of its faces together."]}}